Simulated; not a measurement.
{"formula": "Ba2BiIrO6", "space_group": "Fm-3m", "property": "Raman spectrum", "method": {"name": "harmonic modes at Γ, from force constants by displacements in r²SCAN", "program": "The DFT code, with our own scripts for the modes and their symmetries", "known_error": "In our tests on 8 metals, half of 23 measured Raman lines were met within 2.1%, but three were 13 to 15% off; none of those crystals had an imaginary mode at Γ."}, "notes": ["Only a few kinds of bond are examined in naming a mode's motion, so it may also stretch others.", "The lines' areas aren't calculated.", "Scattering by magnons is left out.", "A negative frequency is an imaginary one.", "The k-points can move a metal's low modes far: in our tests a denser mesh raised one by half in one metal, and made a large imaginary one real in another.", "The vibrations are calculated without spin–orbit coupling, which can shift them with such heavy atoms.", "The remaining notes are on the crystal's structure and ground state.", "Without a U, r²SCAN can turn an insulating oxide or halide with moments into a metal.", "The magnetic orders were compared without spin–orbit coupling, which is strong on Ir, and can change which is lowest.", "r²SCAN can give a metal moments that are too large, or that the real one lacks, and can choose the wrong order."], "caution": "Some of these results are doubtful; see the notes after them.", "structure": {"cell": {"a": 8.498}, "sites": [["Ba", "8c", 0.25, 0.25, 0.25], ["Bi", "4a", 0, 0, 0], ["Ir", "4b", 0.5, 0.5, 0.5], ["O", "24e", 0.2683, 0, 0]], "relaxed_in": "r²SCAN", "starting_structure": "a calculated one from the Materials Project"}, "values": {"lines_allowed_by_symmetry": 4, "strongest_line_cm-1": null, "strongest_line_percent_of_area": null, "strongest_line_efficiency_1e-9_per_cm_per_sr": null, "total_efficiency_1e-9_per_cm_per_sr": null, "lines": [{"frequency_cm-1": -146, "symmetry": "T2g", "kinetic_energy_and_motion": "O 100%; bends IrO₆ groups"}, {"frequency_cm-1": 92, "symmetry": "T2g", "kinetic_energy_and_motion": "Ba 100%"}, {"frequency_cm-1": 311, "symmetry": "Eg", "kinetic_energy_and_motion": "O 100%; stretches Ir–O antisymmetrically"}, {"frequency_cm-1": 720, "symmetry": "A1g", "kinetic_energy_and_motion": "O 100%; stretches Ir–O symmetrically"}], "optical_modes_by_where_symmetry_allows_them": {"Raman": "A1g + Eg + 2T2g", "infrared": "4T1u", "neither Raman nor infrared": "T1g + T2u"}}, "ground_state": {"method": "r²SCAN", "program": "dft", "energy_above_hull_meV_per_atom": 26, "magnetic_order": "ferromagnetic"}, "notes_on_the_results": {"notes": ["In frozen waves, with the same functional and other k-points, the mode nearest to the one at 146i cm⁻¹ lies at 93i, so that frequency is doubtful.", "In frozen waves, with the same functional and other k-points, the mode nearest to the one at 311 cm⁻¹ lies at 283, so that frequency is doubtful.", "In r²SCAN the crystal has no gap, so any laser would be in resonance.", "Unless it comes from the unevenness of this run's forces, an imaginary frequency means that in r²SCAN the crystal would distort along that vibration. Moving the atoms along the vibration at 146i cm⁻¹ would lower the space group to R-3m or Immm, or further, depending on how its components are combined.", "The forces are far from proportional to the displacements, so these frequencies are rough.", "An imaginary mode, T1g at 93i cm⁻¹, isn't Raman-active, and so isn't among the lines.", "Its harmonic spectrum, by frozen waves, has a mode of 525i cm⁻¹ at X, so the crystal may distort at 0 K, and all of this is for the undistorted structure. r²SCAN can invent an imaginary mode in a magnetic metal: in our test it gave a stable ferromagnet (hcp Co) a large one, in two programs.", "The remaining notes are on the crystal's structure and ground state.", "Another structure of this formula, one from the Materials Project in space group P-1, lies 5 meV per atom below the crystal.", "The Ir ions lie on a symmetry axis and, by a rough count from the net moment, may have their d level partly filled. Uniform strains that split it led to no clearly lower state, but no run started from a Jahn–Teller distortion that alternates from ion to ion. So r²SCAN could have missed a gap that needs such a distortion, or an order of the orbitals or charges.", "Spin–orbit coupling takes the ground state's density of states at the Fermi level from 0.41 to 0.18 per eV per atom."]}, "run_times": {"this_property": ["r²SCAN finite-difference Γ-point phonons with their ground state (10 atoms, 8×8×8 k-mesh, spin-polarised): 8.9 min on 16 vCPUs (AMD EPYC)."]}}